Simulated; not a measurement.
{"formula": "Mg5Zn12Al2", "space_group": "C2/m", "property": "relaxed structure and formation energy", "method": {"name": "r²SCAN", "program": "dft", "known_error": "On alloys and other crystals with few anions or none in our tests, it missed measured formation enthalpies by 0.05 eV per atom and volumes by 1.5% on average. Its competing phases and elements may have used any of our builds. Put on one zero, their energies agreed within 0.13 meV per atom in nine of ten, but about one magnetic run in fifty ended in another state."}, "notes": ["The hull is built from a list of measured and predicted phases of these elements, in the same method. Most of those were relaxed by a learned potential and then loosely by DFT, which in a few left the potential's cell as it was.", "The states at the Fermi level are averaged over about 0.1 eV.", "A label such as Mg1 counts that element's sites, in the structure's order.", "The formation energy is relative to hcp Mg, hcp Zn and fcc Al.", "Our list of phases has no other structure of this formula, so none was compared."], "values": {"formation_energy_eV_per_atom": -0.024, "energy_above_hull_meV_per_atom": 108, "cohesive_energy_eV_per_atom": 1.78, "band_gap_eV": 0.0, "states_at_fermi_level_per_eV_per_atom": 0.29, "unenhanced_sommerfeld_coefficient_mJ_per_K2_per_mol_of_atoms": 0.69, "density_g_per_cm3": 5.02, "volume_Å3_per_atom": 16.73, "magnetic_order": "none", "dimensions_of_bonding": 3, "is_polar": false, "nearest_neighbours_Å": {"Zn–Zn": 2.52, "Zn–Al": 2.62, "Mg–Zn": 2.78}, "neighbours": {"Mg1": "10 Zn (4 at 2.81, 4 at 2.93 and 2 at 3.20 Å)", "Mg2": "9 Zn at 2.80 to 2.93 Å and 4 Mg (1 at 3.15, 1 at 3.32 and 2 at 3.37 Å) [1 more Zn at 3.33 Å]", "Mg3": "8 Zn at 2.78 to 3.28 Å and 2 Mg at 3.15 and 3.32 Å", "Zn1": "4 Zn (2 at 2.56 and 2 at 2.58 Å), 2 Al at 2.64 Å and 3 Mg (1 at 2.80, 1 at 2.87 and 1 at 3.20 Å)", "Zn2": "7 Zn at 2.53 to 2.74 Å, 2 Al at 2.62 Å and 2 Mg at 3.28 and 3.33 Å", "Zn3": "5 Zn at 2.56 to 2.74 Å, 1 Al at 2.76 Å and 4 Mg at 2.78 to 2.91 Å", "Zn4": "4 Zn at 2.52 to 2.62 Å, 1 Al at 2.80 Å and 5 Mg (1 at 2.88, 1 at 2.89 and 3 at 2.93 Å)", "Al": "8 Zn at 2.62 to 2.80 Å and 1 Al at 3.01 Å"}, "shortest_distances_of_other_pairs_Å": {"Mg–Al": 3.5}, "lowest_mixture_of_other_formulas": [{"formula": "MgZn2", "space_group": "P6_3/mmc", "share_of_atoms": 0.699, "formation_energy_eV_per_atom": -0.165, "structure_is_from": "the Materials Project"}, {"formula": "Mg2Zn11", "space_group": "Pm-3", "share_of_atoms": 0.196, "formation_energy_eV_per_atom": -0.084, "structure_is_from": "the Materials Project"}, {"formula": "Al", "share_of_atoms": 0.105}], "energy_above_that_mixture_meV_per_atom": 108}, "structure": {"cell": {"a": 15.436, "b": 6.548, "c": 6.295, "beta": 92.38}, "sites": [["Mg", "2a", 0, 0, 0], ["Mg", "4i", 0.2461, 0, 0.9368], ["Mg", "4i", 0.2951, 0, 0.4552], ["Zn", "4i", 0.1215, 0, 0.6], ["Zn", "4i", 0.4542, 0, 0.8175], ["Zn", "8j", 0.1114, 0.3046, 0.853], ["Zn", "8j", 0.1421, 0.1922, 0.2488], ["Al", "4h", 0, 0.2702, 0.5]], "relaxed_in": "r²SCAN", "before_relaxation": {"source": "a calculated one from the Alexandria database", "space_group": "C2/m", "cell": {"a": 14.539, "b": 6.863, "c": 6.595, "beta": 91.46}, "sites": [["Mg", "2a", 0, 0, 0], ["Mg", "4i", 0.2428, 0, 0.932], ["Mg", "4i", 0.3009, 0, 0.4751], ["Zn", "4i", 0.112, 0, 0.6028], ["Zn", "4i", 0.4471, 0, 0.8225], ["Zn", "8j", 0.1129, 0.3052, 0.8489], ["Zn", "8j", 0.1462, 0.1862, 0.2476], ["Al", "4h", 0, 0.2913, 0.5]]}}, "notes_on_the_results": {"notes": ["DFT reaches this structure both by itself and after a learned potential has taken the relaxation's first steps. No distortion of lower symmetry was looked for, except any that an order of spins or orbitals brings, so the crystal may be unstable against one.", "No lower state came from starting with parallel spins.", "Its electrons could fill whole bands, but these overlap the next by at least 1.89 eV."]}, "run_times": {"relaxation_and_ground_state": ["The learned potential PET-MAD, first guess at the structure, which DFT may not use (19 atoms): 18 s on 4 vCPUs (AMD EPYC).", "r²SCAN single point, 2 runs (19 atoms, 36 k-points, spin-polarised): 54 to 69 s each on 4 vCPUs (Intel Xeon).", "r²SCAN single point, 4 runs (19 atoms): from 13 s (120 k-points, light settings) to 34 s (320 k-points) on 16 vCPUs (Intel Xeon), summing to 88 s.", "r²SCAN relaxation, 3 runs (19 atoms): from 24 s (48 k-points, 6 steps) to 2.2 min (320 k-points, 10 steps) on 16 vCPUs (Intel Xeon), summing to 3.6 min.", "r²SCAN single point with band energies (19 atoms, 144 k-points, bands at 229 k-points): 66 s on 16 vCPUs (Intel Xeon).", "Together these used 1.8 vCPU-hours."]}}